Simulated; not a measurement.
{"formula": "TiGe2", "space_group": "Fddd", "property": "barrier to an atom's migration", "of": {"atom": "Ge", "mechanism": "interstitial", "path": "the easiest"}, "method": {"name": "r²SCAN in a supercell, on paths from nudged elastic bands in the learned potential PET-MAD", "program": "The DFT code, with UPET 0.3.1 and ASE 3.30 for the paths", "known_error": "For self-interstitials in our tests, plain r²SCAN was within 0.06 eV of the measured barrier in four pure metals, and 0.8 eV above it in platinum."}, "notes": ["The barrier is the least energy, above the lowest form of one isolated interstitial, at which the hops that were found join into an endless path. The energy to make the interstitial, its binding to other defects, and zero-point motion are left out.", "The supercell has 48 atoms and repeats every 10.0 Å, with the crystal's lattice held. The interstitial is neutral, since the crystal is a metal.", "The potential's own values, the hops' lengths and the size corrections come from structures that the learned potential PET-MAD relaxed and DFT didn't. The potential was trained on r²SCAN.", "Each energy has its own size correction, for the strain between the defect and its periodic copies, which the potential finds in a cell of 288 atoms.", "Fixed settings of the search for hops, unless a run says otherwise: BFGS relaxes the defect's forms to 0.015 eV/Å or for 150 steps, whichever comes first. A band starts with 5 to 9 images between its ends, and has springs of 1 eV/Å² and the improved tangent. FIRE moves it to 0.3 eV/Å or for 25 steps, and then, with its top image climbing and looser limits for the others, to 0.04 eV/Å or for 80 steps. A band that passes a resting place is split there. A top image that hasn't settled is then moved on its own, by BFGS. A hop is given up if its ends relax to other places, if over 0.12 eV/Å is left on its top image, or if an atom jumps over 2.2 Å between images. In a larger cell BFGS relaxes each form and saddle to 0.01 eV/Å or for 110 steps, with a saddle kept from moving along its band. Any band still running 120 minutes into the search is stopped, and so is any relaxation at 180 minutes.", "Fixed settings of DFT's correction of a hop: it takes up to 10 quasi-Newton steps, which start from the potential's force constants and move no atom over 0.2 Å. They end once the next is predicted to change the energy by under 0.02 eV, or 0.06 after the last that is allowed, and that change is added. A saddle whose first forces reach 0.15 eV/Å (rms) is also tested by a step off it, if any step is left.", "The remaining notes are on the crystal's structure and ground state.", "A real form can lie above another if it is made at high pressure or temperature. DFT can also misrank two forms, as r²SCAN puts rutile above anatase, and hcp Co above bcc."], "caution": "Some of these results are doubtful; see the notes after them.", "structure": {"origin_choice": 2, "cell": {"a": 5.031, "b": 8.618, "c": 8.755}, "sites": [["Ti", "8a", 0.125, 0.125, 0.125], ["Ge", "16f", 0.125, 0.4572, 0.125]], "relaxed_in": "r²SCAN", "starting_structure": "a calculated one from the Materials Project"}, "values": {"barrier_eV": 0.02, "path_crosses_the_crystal": "along a", "hops_calculated_in_DFT": [{"between": "two like forms of the interstitial", "atoms_move_by_Å": [1.21, 1.21, 0.89], "saddle_above_the_lowest_form_eV": 0.02}], "neighbours_of_the_atom_that_moves_farthest": {"at_the_limiting_saddle": "3 Ge at 2.33 to 2.49 Å and 4 Ti at 2.54 to 2.85 Å", "nearest_other_atom_there": "Ge at 2.75 Å", "nearest_Ge_when_it_is_on_its_lattice_site": "5 at 2.63 to 2.89 Å"}, "size_correction_in_the_barrier_eV": 0.02, "by_the_learned_potential_alone": {"barrier_eV": 0.07, "energies_along_the_limiting_hop_without_size_correction_eV": [0.0, 0.03, 0.04, 0.05, 0.05, 0.04, 0.02], "limiting_hop_bows_by_Å": 0.0}}, "ground_state": {"method": "r²SCAN", "program": "dft", "energy_above_hull_meV_per_atom": 48, "magnetic_order": "none"}, "notes_on_the_results": {"notes": ["As the potential relaxes it, without DFT, the interstitial is a pair of Ge atoms 2.38 Å apart, in place of one on a site of Ge.", "On the potential's interstitial and saddle, r²SCAN found forces of 0.14 eV/Å (rms). Relaxing them in r²SCAN moved atoms by up to 0.13 Å. That took 1 step for the interstitial and 1 step for the saddle.", "Joining hops into one network in all three directions takes 0.20 eV, by a calculation that rests partly on structures which only the potential relaxed.", "In the supercell the potential has 0.05 eV for the saddle that limits its own easiest path, and on the same structures, with no atom moved, a second potential, PET-OMat, has 0.06 eV.", "The search follows a limited number of forms and hops, and can miss a lower path. Of 11 candidate hops, 6 were followed to a saddle, and 1 of those proved to be several hops in a row.", "The remaining notes are on the crystal's structure and ground state.", "Another structure of this formula, one built by analogy with a form of HfGe₂, in space group Cmcm, lies 10 meV per atom below the crystal."]}, "run_times": {"this_property": ["The learned potential PET-MAD, relaxations and nudged elastic bands for an interstitial's hops (49 atoms, at least 6 paths, minima and saddles relaxed again with 289 atoms): 8.9 min on 16 vCPUs (AMD EPYC).", "The learned potential PET-MAD, finite-difference Hessian to precondition DFT's steps, 2 runs (49 atoms): 41 to 44 s each on 4 vCPUs (AMD EPYC).", "r²SCAN single point, 4 runs (49 atoms, 72 k-points): 91 s to 1.9 min each on 16 vCPUs (AMD EPYC), summing to 7.2 min.", "Together these used 4.4 vCPU-hours."]}}